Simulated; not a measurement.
{"material": "amorphous Hf₃₇La₃₁Al₂₅Ba₇ oxide", "nominal_atomic_percent": {"Al": 9.43, "Ba": 2.64, "Hf": 13.96, "La": 11.7, "O": 62.26}, "how_its_cells_were_made": "The learned potential PET-MAD-S 1.6 cooled 6 melts of about 101 atoms (starting temperature 4200 to 4500 K) at 93 to 99 K/ps, with its pressure corrected to DFT's, to 45% of their starting temperature, and then to 300 K in a few ps. VASP, in r²SCAN+rVV10 without spin, then relaxed each glass's atoms and volume at 0 K. Springs kept the hot anions from pairing. So fast a quench leaves more disorder than a real glass has, and the composition may really crystallise or unmix.", "cell": "Number 6 of 6. One cell's values scatter about the glass's.", "atoms_in_the_cell": {"Al": 10, "Ba": 3, "Hf": 14, "La": 12, "O": 64}, "structure": {"method": "A learned potential's quench, last relaxed in r²SCAN+rVV10 by our DFT code.", "cubic_cell_side_angstrom": 11.292, "positions_angstrom": {"Al": [[8.71, 6.19, 6.76], [0.77, 0.17, 5.51], [6.51, 2.52, 7.45], [6.13, 9.28, 0.21], [0.71, 9.26, 10.98], [8.16, 9.85, 2.11], [5.35, 4.96, 7.39], [9.38, 10.14, 10.9], [6.1, 6.21, 0.87], [6.73, 7.76, 8.51]], "Ba": [[3.63, 7.14, 10.1], [1.08, 4.27, 11.01], [4.16, 9.27, 2.83]], "Hf": [[0.71, 0.84, 9.08], [1.53, 6.7, 2.12], [4.69, 7.75, 6.43], [6.33, 0.92, 2.55], [8.25, 0.88, 4.91], [7.51, 8.42, 5.1], [8.49, 5.2, 9.7], [8.69, 1.37, 9.72], [2.2, 9.66, 7.6], [6.06, 3.19, 10.48], [1.28, 2.92, 3.23], [3.32, 2.26, 8.49], [10.59, 5.4, 4.1], [0.9, 8.08, 5.05]], "La": [[7.03, 4.73, 4.36], [2.25, 4.84, 6.44], [3.89, 1.34, 5.05], [9.67, 9.83, 7.25], [3.12, 0.65, 0.39], [4.23, 3.95, 2.03], [10.31, 3.04, 6.7], [11.17, 11.13, 2.54], [8.91, 2.96, 1.64], [9.52, 7.25, 1.12], [11.24, 7.01, 8.75], [5.49, 10.72, 8.75]], "O": [[8.1, 8.42, 3.18], [0.45, 6.22, 5.71], [7.66, 2.49, 3.58], [8.25, 3.31, 10.58], [4.9, 1.52, 7.36], [10.16, 5.6, 10.64], [9.15, 4.92, 5.48], [5.3, 4.9, 11.17], [8.92, 0.68, 0.21], [5.37, 7.81, 0.91], [2.51, 10.96, 5.98], [2.33, 7.73, 3.56], [6.15, 0.64, 4.55], [3.95, 4.09, 8.12], [0.24, 9.96, 4.64], [5.43, 6.6, 8.16], [8.49, 0.13, 2.94], [9.63, 5.04, 7.95], [4.42, 2.16, 10.25], [1.47, 1.11, 4.1], [9.31, 7.76, 6.1], [6.6, 8.87, 7.14], [4.35, 0.98, 2.58], [3.1, 3.46, 4.15], [9.94, 9.66, 1.43], [7.92, 9.27, 0.36], [0.26, 3.73, 4.84], [11.06, 7.25, 3.32], [2.7, 8.14, 6.1], [1.64, 8.88, 9.48], [6.0, 5.47, 2.45], [8.05, 1.92, 6.71], [0.68, 4.89, 2.54], [8.24, 6.92, 8.49], [7.11, 6.5, 5.93], [6.35, 2.45, 1.1], [1.65, 5.68, 8.71], [4.06, 9.04, 7.97], [10.28, 1.0, 5.3], [2.73, 0.12, 8.78], [0.82, 7.57, 0.52], [1.7, 2.54, 7.28], [5.5, 8.46, 4.76], [8.22, 10.28, 5.53], [9.12, 5.09, 2.72], [6.79, 1.62, 9.1], [5.98, 3.71, 6.22], [7.64, 6.2, 11.28], [10.3, 8.66, 10.33], [0.45, 8.65, 7.05], [1.64, 10.19, 1.02], [4.92, 10.55, 11.04], [6.17, 8.69, 9.81], [2.97, 5.73, 1.19], [6.66, 4.15, 8.61], [10.38, 2.07, 8.93], [4.32, 5.81, 6.06], [11.23, 10.96, 10.45], [6.38, 10.31, 1.93], [1.83, 2.15, 10.03], [2.35, 2.71, 1.5], [0.35, 11.23, 7.31], [10.96, 2.17, 2.17], [8.66, 10.71, 9.22]]}}, "density": {"method": "The volume that VASP's r²SCAN+rVV10 gave after the learned potential's quench.", "known_error": "It was 4% from the measured density (root mean square) in 45 oxide glasses and dense films.", "g_per_cm3": 6.77}, "thermal_conductivity": {"method": "Calculated by the harmonic theory of Allen and Feldman, in r²SCAN+rVV10 without spin, by our plane-wave PAW DFT code. That relaxed the cell's atoms again at its volume, to 0.003 eV/Å, and found its force constants by perturbation theory, at 500 eV and Γ. They were interpolated to 4×4×4 wavevectors, with the long-ranged forces of the Born charges. A mode's diffusivity sums its couplings to the others by the heat flux, and we gave that sum's delta function a Gaussian's standard deviation of 1 meV, which is four spacings of the lower half of the modes. The modes have Bose–Einstein statistics, and the structure is frozen at every temperature. Anharmonicity, the long free paths of sound waves, any electrons' heat and a film's interfaces are left out.", "known_error": "It usually reads low, and it failed its check on films. For about 55 bulk oxide glasses at room temperature, it gave a median 0.8 of the measured value, and 0.65 to 1.1 for eight in ten. About a quarter of those were measured as diffusivities, which we multiplied by our own heat capacities. For 19 oxide and nitride films the median was 0.8 too, but that range was 0.5 to 1.6, and it predicted the changes between one laboratory's films no better than assuming none. In–Zn and In–Ga–Zn oxides read 0.45 to 0.75, and no oxide of Hf or Zr could be checked. Other temperatures are nearly unchecked, and the cold values can be much lower still, as Si₃N₄'s was at 100 K.", "at_300_k_w_per_m_k": 0.711, "along_x_y_and_z_at_300_k_w_per_m_k": [0.717, 0.731, 0.684], "by_temperature_w_per_m_k": {"100 K": 0.362, "150 K": 0.492, "200 K": 0.59, "250 K": 0.661, "300 K": 0.711, "400 K": 0.774, "500 K": 0.808, "600 K": 0.829}}, "dielectric_response": {"method": "Perturbation theory in r²SCAN+rVV10 by our DFT code, on a shifted 2×2×2 mesh, with the ions' part from the harmonic modes at Γ. One soft mode can dominate that part in a cell.", "known_error": "These weren't themselves checked against measurements. In 356 oxide cells both constants were a median 2% above those of a method in VASP, whose static constant erred by about 25% against measured oxides. That one was 1.6 to 1.8 times too high for five of nine films with much La or Zr, and only 0.4 to 0.6 of the four highest measured constants, those of Nb₂O₅, SrTa₂O₆, LaLuO₃ and a bismuth borate.", "electronic_dielectric_constant": 3.86, "static_dielectric_constant": 19.9, "mean_born_charges_e": {"Al": 2.96, "Ba": 2.8, "Hf": 4.6, "La": 4.12, "O": -2.37}}, "run_times": ["r²SCAN+rVV10 relaxation, perturbation theory with a field and Allen–Feldman sums in our DFT code (103 atoms): 757 s on 16 vCPUs (AMD EPYC)."]}